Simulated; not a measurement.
{"formula": "SnTe3", "space_group": "Cmcm", "property": "one free layer's structure and bands, and the energy to peel it off the crystal", "method": {"name": "r²SCAN+rVV10", "program": "dft", "known_error": "In our tests its exfoliation energies lay within the wide scatter of measurements for three crystals and 35% under the one measurement for a fourth, and of gapless layers only graphene has been compared, whose work function it put 0.3 eV too low."}, "notes": ["The layer's values leave out spin–orbit coupling.", "The shortest contact between the crystal's layers is Te–Te.", "The layer was relaxed with about 14 Å of vacuum between its images, keeping its symmetry, and wasn't tested for distortions or unstable vibrations. Its cell is converged to about 0.3% by its stress, with any steps made between relaxations in fixed cells.", "The space group and the ground state are the bulk crystal's, as are the sizes of the errors in the later notes, though their warnings about the method hold for the layer too."], "caution": "The crystal's structure or ground state is in some doubt; see the notes after the results.", "values": {"exfoliation_energy_meV_per_Å2": 23.3, "exfoliation_energy_meV_per_atom": 55, "layer_band_gap_eV": 0.0, "layer_states_at_fermi_level_per_eV_per_atom": 0.46, "layer_work_function_eV": 5.14, "layer_magnetic_order": "none", "layer_thickness_between_outermost_nuclei_Å": 10.34, "layer_strain_when_freed_percent": {"least": -0.7, "greatest": -0.3}, "layer_spacing_in_the_crystal_Å": 13.53, "shortest_contact_between_layers_Å": 4.11}, "structure": {"free_layer": {"layer_group_in_its_standard_setting": "p4/nmm", "cell": {"a": 4.326, "b": 4.326, "gamma": 90.0}, "columns": ["element", "x", "y", "height_Å"], "atoms": [["Sn", 0.0, 0.0, -1.746], ["Sn", 0.5, 0.5, 1.746], ["Te", 0.5, 0.5, -5.171], ["Te", 0.0, 0.0, -4.877], ["Te", 0.5, 0.5, -1.363], ["Te", 0.0, 0.0, 1.363], ["Te", 0.5, 0.5, 4.877], ["Te", 0.0, 0.0, 5.171]], "relaxed_in": "r²SCAN+rVV10"}, "bulk_crystal": {"cell": {"a": 4.355, "b": 27.063, "c": 4.337}, "sites": [["Sn", "4c", 0, 0.1876, 0.25], ["Te", "4c", 0, 0.0713, 0.25], ["Te", "4c", 0, 0.3012, 0.25], ["Te", "4c", 0, 0.4355, 0.25]], "relaxed_in": "r²SCAN+rVV10", "starting_structure": "a calculated one from the Alexandria database"}}, "ground_state": {"method": "r²SCAN+rVV10", "program": "dft", "energy_above_hull_meV_per_atom": 66, "magnetic_order": "none"}, "notes_on_the_results": {"notes": ["The remaining notes are on the crystal's structure and ground state.", "Another structure of this formula, one from Alexandria in space group P4/mmm, lies 5 meV per atom below the crystal."]}, "run_times": {"this_property": ["r²SCAN+rVV10 single point, 3 runs (8 atoms, 845 k-points): 17 to 31 s each on 16 vCPUs, summing to 77 s.", "r²SCAN+rVV10 single point, 2 runs (8 atoms, 169 k-points, cell with vacuum): 13 to 33 s each on 4 vCPUs (Intel Xeon).", "r²SCAN+rVV10 relaxation in a fixed cell, 3 runs (8 atoms, 169 k-points, cell with vacuum): from 13 s (6 steps) to 18 s (7 steps) on 16 vCPUs (Intel Xeon), summing to 47 s.", "r²SCAN+rVV10 single point with band energies (8 atoms, 169 k-points, bands at 75 k-points, cell with vacuum): 23 s on 16 vCPUs (Intel Xeon).", "Together these used 42 vCPU-minutes."]}}